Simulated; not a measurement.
{"formula": "RbMgPuSe3", "space_group": "Cmcm", "property": "electric field gradients and quadrupole couplings", "method": {"name": "r²SCAN+rVV10", "program": "dft", "known_error": "In our tests on 74 crystals, none a known magnet or with a U, 83 quadrupole couplings lay typically 10% from the measured ones, but small ones can be far off, and in four salts with nearly degenerate d orbitals Fe's Mössbauer splittings were mostly 1.6 to 3 times too large."}, "notes": ["The gradients are for atoms at rest. Vzz is the tensor's principal value of largest size. A coupling is the size of eQVzz/h, for the isotope's tabulated quadrupole moment Q (Stone, IAEA, INDC(NDS)-0833, 2021). A site's number counts its element's sites in the structure's order.", "Spin–orbit coupling is left out, which can move the gradients at and beside Pu. In our tests it moved some heavy elements' by next to nothing, and Bi's in Bi₂Se₃ by over half.", "The gradients are those of the magnetic state, whose order, uneven filling of the orbitals or slight distortion can give a site a gradient or an asymmetry that the structure's symmetry forbids. Where it makes a site's atoms differ, the largest is given. An NQR line leaves out the hyperfine field of that order, which would split it.", "The remaining notes are on the crystal's structure and ground state.", "A partly filled 5f shell has several states in r²SCAN, and a calculation can end in one that is up to 0.1 eV per atom above the lowest, with another gap and another ranking of the magnetic orders.", "r²SCAN puts the filled 5f levels of plutonium too high and the empty ones too low, so the real gap may be much wider than r²SCAN's.", "With spin–orbit coupling a gap in r²SCAN+rVV10 is usually too narrow, so it needn't be nearer the real one than the gap without.", "r²SCAN+rVV10 can choose the wrong magnetic order, or give one to a crystal that really has none."], "caution": "Some of these results are doubtful; see the notes after them.", "values": {"sites": {"Rb": {"Vzz_1e21_V_per_m2": 0.48, "asymmetry": 0.82, "isotope": "87Rb", "quadrupole_coupling_size_MHz": 1.54, "highest_NQR_line_MHz": 0.854}, "Mg": {"Vzz_1e21_V_per_m2": -1.24, "asymmetry": 0.25, "Vzz_axis": "along c", "isotope": "25Mg", "quadrupole_coupling_size_MHz": 5.97, "highest_NQR_line_MHz": 1.77}, "Pu": {"Vzz_1e21_V_per_m2": null}, "Se1": {"Vzz_1e21_V_per_m2": 4.36, "asymmetry": 0.22}, "Se2": {"Vzz_1e21_V_per_m2": 6.68, "asymmetry": 0.45}}}, "structure": {"cell": {"a": 4.345, "b": 14.863, "c": 11.292}, "sites": [["Rb", "4c", 0, 0.2567, 0.25], ["Mg", "4c", 0, 0.5357, 0.25], ["Pu", "4a", 0, 0, 0], ["Se", "4c", 0, 0.9387, 0.25], ["Se", "8f", 0, 0.3751, 0.5594]], "relaxed_in": "r²SCAN+rVV10", "starting_structure": "a calculated one from the Alexandria database"}, "ground_state": {"method": "r²SCAN+rVV10", "program": "dft", "energy_above_hull_meV_per_atom": 36, "magnetic_order": "antiferromagnetic"}, "notes_on_the_results": {"notes": ["In 10²¹ V/m², Vzz comes out as −18.5 (asymmetry 0.54) at Pu. That isn't given as a value, since the f shell may be partly filled, and this calculation can't be relied on for which of its orbitals are filled.", "Where the asymmetry is near 1, Vzz's sign and axis say little.", "The remaining notes are on the crystal's structure and ground state.", "The ground state's moments on plutonium are the spins alone, without the orbital moments that spin–orbit coupling brings. The real moments on plutonium, and their order, may be quite different, or they may vanish.", "The ground state's band edges weren't searched for again with spin–orbit coupling, so its gap with that may be too wide."]}, "run_times": {"this_property": ["r²SCAN+rVV10 single point with electric field gradients (24 atoms, 96 k-points, spin-polarised): 3.0 min on 16 vCPUs (Intel Xeon)."]}}